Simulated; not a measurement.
{"formula": "BaYAuTe3", "space_group": "P2_1/m", "property": "spin–orbit splittings at the band edges", "method": {"name": "r²SCAN with spin–orbit coupling", "program": "dft", "known_error": "In our tests on 11 semiconductors with no atom heavier than tellurium, r²SCAN's split-off energies were typically 5% under the measured ones (in Carrier and Wei, arXiv:cond-mat/0403409), while its gaps are usually too narrow, and its spin splittings have had only one test against measurement (Sakano et al., arXiv:1205.3005)."}, "notes": ["The bands, and so the gap, were made self-consistent with spin–orbit coupling, with no atom moved.", "The crystal has an inversion, which with time reversal keeps every level twofold, so no band's spins are split.", "Coordinates of k are in the reciprocal axes of the conventional cell.", "The remaining notes are on the crystal's structure and ground state.", "Without spin–orbit coupling, a narrow gap in r²SCAN+rVV10 of a compound of Sb, Te, Hg or Tl can be too wide as well as too narrow."], "caution": "Some of these results are doubtful; see the notes after them.", "values": {"r²SCAN_gap_without_the_coupling_eV": 0.58, "r²SCAN_gap_with_the_coupling_eV": 0.48, "valence_top_at": "Γ", "conduction_bottom_at": "zone-boundary point k = (0, 0, 0.5)", "valence_spin_splitting_meV": 0, "valence_spin_splitting_coefficient_α_eV_Å": 0, "conduction_spin_splitting_meV": 0, "conduction_spin_splitting_coefficient_α_eV_Å": 0}, "structure": {"cell": {"a": 9.077, "b": 4.457, "c": 10.056, "beta": 105.08}, "sites": [["Ba", "2e", 0.1985, 0.25, 0.256], ["Y", "2e", 0.6796, 0.25, 0.1608], ["Au", "2e", 0.0823, 0.25, 0.5861], ["Te", "2e", 0.0978, 0.25, 0.8697], ["Te", "2e", 0.5565, 0.25, 0.8421], ["Te", "2e", 0.7471, 0.25, 0.4711]], "relaxed_in": "r²SCAN+rVV10", "starting_structure": "a calculated one from the Alexandria database"}, "ground_state": {"method": "r²SCAN+rVV10", "program": "dft", "energy_above_hull_meV_per_atom": 18, "magnetic_order": "none"}, "notes_on_the_results": {"notes": ["In so narrow a gap the coupling may have inverted the bands, which this calculation doesn't check.", "Without the coupling, neither edge is a threefold level that lies clear of the other bands, so no split-off energy is given.", "The remaining notes are on the crystal's structure and ground state.", "The crystal lies 18 meV per atom above another structure of this formula, one from Alexandria in space group Cmcm."]}, "run_times": {"this_property": ["r²SCAN single point, 2 runs (12 atoms): 10 s (30 k-points) and 20 s (100 k-points) on 4 vCPUs (AMD EPYC).", "r²SCAN single point with band energies, 2 runs (12 atoms, 60 k-points): 14 s (bands at 37 k-points) and 18 s (bands at 124 k-points) on 16 vCPUs (AMD EPYC).", "r²SCAN single point with band energies (12 atoms, 60 k-points, bands at 10 k-points): 24 s on 4 vCPUs (AMD EPYC).", "r²SCAN+SOC single point with band energies (12 atoms, 36 k-points, with a search for the band edges over many further k-points): 14 s on 16 vCPUs (AMD EPYC).", "Together these used 16 vCPU-minutes."]}}